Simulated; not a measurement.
{"material": "amorphous SiO₂/largely crystalline HfO₂ with an oxide layer of 50% Mg and 50% W", "family": "dipole layers between amorphous silica and largely crystalline hafnia", "design": {"dopant": "Mg", "codopant": "W", "share": 50}, "added_cations_1e14_per_cm2": {"Mg": 3.63, "W": 3.63}, "method": "Learned potentials made this structure. NEP89 quenched the two films, and PET-MAD relaxed them, and then, with every mass set to 25 u, melted the middle of the stack at 5000 K, held it at 3200 K for 4.5 ps, cooled it to 1400 K in 9 ps and then to 100 K, and relaxed it. r²SCAN at 500 eV (PAW, Γ point, dipole correction) then relaxed it for up to 12 steps, towards 0.12 eV/Å. Atoms tagged 0 stayed where the potentials put them, and those tagged 2 moved as one body. The undoped stacks' and crystalline oxides' values were calculated beforehand in the DFT code, with the same PAW files. A threshold shift is the vacuum step of a blank, which is the same stack with a layer of HfO₂, less this stack's.", "check_against_measurements": "This method missed its check: for six elements, differences between mean shifts were 0.32 V off, where 0.25 was allowed and predicting no change gives 0.44. That supports a large change's direction, and not its size. The other quantities are unchecked. No measured shift was compared for W.", "limits": "There is no silicon channel, gate metal or fixed charge, and the layer was put at the interface by hand. The potentials have no explicit long-range electrostatics. PET-MAD's energies favour large dipoles more than r²SCAN's do, so it probably exaggerates differences between layers. The slab's free faces can set its gap. The melt's height is fixed by an assumed volume for each oxide, which the added thickness mostly repeats.", "note": "This is one small glass. Its step scatters from glass to glass by 0.6 to 1.2 V, depending on the layer, so only the mean of many is a prediction. A state's shares are as the DFT code divides it among the atoms, and another division would give other shares.", "zero_of_the_shifts": "The blank only adds HfO₂ to HfO₂, which should shift nothing, yet its vacuum step lies 0.26 ± 0.05 V from that of the stack with no layer, for an unknown cause. So the zero of these shifts is unsure by about that much, and those from the blank were mostly more negative than the measured ones. This layer's mean shift is negative from the blank and positive from the stack with no layer, so the calculation doesn't show which way it moves a threshold.", "threshold_shift_of_all_cells_V": {"mean": -0.218, "standard_error": 0.084, "cells": 128, "mean_from_the_stack_with_no_layer": 0.047}, "r2SCAN": {"vacuum_step_hafnia_less_silica_eV": -1.107, "slab_gap_eV": 2.726, "highest_filled_state_shares": {"O": 0.93, "Si": 0.0, "Hf": 0.04, "W": 0.01, "Mg": 0.01}, "lowest_empty_state_shares": {"O": 0.38, "Si": 0.0, "Hf": 0.07, "W": 0.54, "Mg": 0.0}, "threshold_shift_V": -0.583, "largest_force_left_eV_per_angstrom": 0.196, "dopants": {"Mg": {"effective_coordination_number": 4.04, "oxygen_bond_angstrom": 2.019, "share_of_its_oxygens_on_Si": 0.4, "share_of_its_oxygens_on_Hf": 0.6}, "W": {"effective_coordination_number": 4.91, "oxygen_bond_angstrom": 1.863, "share_of_its_oxygens_on_Si": 0.1, "share_of_its_oxygens_on_Hf": 0.76}}, "Si_O_Si_bridges": 44, "oxygens_on_one_Si": 8, "O_O_bonds": 0}, "structure_from_the_learned_potentials": {"cell_angstrom": [10.5, 10.5, 29.0], "elements": "O O O O O O O O O Si O O Si Si O Si Si Si O O O O O O O Si O O O O O Si O O O O O O O O O O Si Si Si O Si O O O Si O O O Si Si O O Si Si Si O Si O Si Si O O Si O Si Si O Hf O O O O O O O Hf Hf O O O Hf Hf O Hf O O O Hf Hf O Hf O O O Hf O O O O O O Hf O O O O Hf O O Hf O Hf Hf O O O O Hf O Hf O O O O O Hf O Hf Hf O Hf Hf O Hf O Hf O O W O Mg O O W O W O Mg O O O O O O O O Mg O O Mg W O", "tags": "100100010010101110101101110110001101111000110010000000101110111110110000222121121221112121122211111112121211212221111122122112111222221221222122111111111111111111111111", "positions_angstrom": [[5.386, 3.734, 10.627], [7.977, 2.748, 6.781], [0.426, 9.484, 7.363], [1.639, 10.431, 13.733], [2.584, 2.646, 5.653], [4.185, 0.449, 6.114], [9.515, 9.741, 5.176], [2.106, 2.561, 10.187], [2.039, 4.202, 7.679], [7.746, 1.691, 7.976], [10.196, 10.44, 11.97], [6.371, 1.012, 7.519], [3.089, 1.893, 9.058], [0.568, 9.525, 5.736], [4.243, 2.968, 8.526], [5.078, 4.288, 9.104], [1.279, 3.257, 11.451], [9.56, 9.828, 8.151], [4.48, 10.094, 13.066], [1.297, 8.131, 5.239], [8.539, 5.746, 10.193], [3.875, 0.598, 9.64], [8.597, 4.931, 5.539], [8.822, 8.179, 11.852], [7.407, 2.175, 9.496], [2.746, 5.705, 12.929], [0.085, 3.268, 6.151], [9.194, 5.472, 12.812], [3.024, 7.021, 11.881], [8.351, 9.051, 7.395], [9.152, 0.88, 7.98], [5.559, 10.349, 6.772], [0.264, 7.448, 15.931], [10.397, 3.946, 10.943], [2.138, 6.81, 7.415], [0.893, 2.173, 12.599], [9.569, 9.396, 9.666], [5.651, 1.998, 16.303], [2.263, 4.383, 12.114], [9.245, 4.48, 8.123], [2.243, 1.184, 7.805], [7.773, 6.522, 7.49], [9.025, 4.725, 11.432], [2.229, 7.533, 10.554], [9.147, 3.828, 6.615], [1.614, 5.299, 5.356], [6.687, 2.726, 10.863], [8.038, 7.598, 5.153], [1.598, 0.23, 5.403], [6.657, 4.666, 8.75], [1.607, 3.85, 6.161], [4.051, 5.562, 8.673], [10.165, 6.702, 6.519], [6.602, 9.758, 5.632], [5.76, 10.443, 12.136], [1.216, 6.734, 6.08], [9.72, 0.887, 14.391], [7.809, 3.605, 11.637], [4.477, 9.593, 9.493], [2.69, 1.112, 6.236], [7.706, 8.351, 13.043], [1.786, 6.149, 9.788], [9.989, 9.062, 11.176], [3.27, 8.501, 9.753], [0.334, 0.766, 13.214], [8.066, 5.465, 8.671], [6.11, 1.492, 11.749], [5.546, 9.535, 10.736], [8.619, 6.443, 6.117], [5.19, 9.317, 8.004], [2.451, 5.576, 8.427], [8.099, 9.102, 5.783], [5.763, 3.925, 22.029], [4.293, 7.426, 23.417], [2.997, 2.179, 23.792], [4.242, 2.155, 19.695], [5.44, 9.175, 23.842], [7.147, 7.56, 17.806], [4.395, 8.822, 19.289], [8.292, 3.927, 21.839], [3.026, 5.315, 16.253], [6.879, 5.675, 22.32], [1.629, 2.179, 22.317], [1.739, 2.23, 20.293], [1.905, 5.583, 20.235], [10.204, 1.853, 17.189], [1.63, 9.177, 22.314], [3.524, 0.173, 19.727], [0.191, 2.175, 23.843], [2.271, 7.166, 15.847], [6.412, 7.365, 13.077], [2.998, 9.18, 23.789], [2.996, 5.682, 23.79], [4.293, 0.426, 23.419], [8.029, 3.854, 19.667], [7.383, 5.694, 20.174], [3.052, 3.912, 19.604], [7.357, 9.62, 16.27], [9.222, 4.476, 18.125], [2.036, 9.493, 16.371], [5.589, 9.032, 17.358], [3.043, 7.427, 21.832], [1.923, 9.126, 20.108], [5.438, 5.675, 23.842], [0.456, 4.027, 15.74], [8.247, 5.678, 23.796], [7.032, 2.152, 20.252], [4.863, 5.431, 17.082], [0.513, 3.928, 22.03], [7.342, 9.3, 20.086], [0.514, 7.428, 22.029], [0.191, 9.177, 23.842], [9.544, 7.427, 23.422], [1.572, 3.374, 18.173], [9.695, 7.862, 18.572], [3.064, 7.237, 19.658], [9.61, 2.42, 19.781], [8.646, 0.78, 16.087], [4.292, 3.925, 23.42], [8.293, 0.427, 21.837], [4.08, 3.449, 17.649], [8.249, 2.179, 23.797], [8.294, 7.426, 21.838], [8.798, 8.031, 16.405], [1.969, 7.472, 18.022], [6.88, 2.178, 22.322], [4.244, 5.608, 19.194], [8.287, 2.899, 15.701], [4.216, 5.679, 13.533], [3.043, 0.428, 21.833], [5.765, 0.428, 22.03], [9.546, 0.426, 23.421], [0.514, 0.427, 22.026], [1.628, 5.679, 22.316], [0.83, 9.161, 18.12], [5.44, 2.176, 23.847], [6.881, 9.177, 22.319], [8.298, 0.6, 19.706], [5.767, 7.426, 22.029], [9.543, 3.926, 23.423], [8.248, 9.18, 23.795], [8.076, 7.505, 19.591], [3.04, 3.928, 21.835], [0.19, 5.678, 23.844], [0.611, 1.871, 18.758], [4.654, 10.007, 15.883], [6.093, 5.586, 13.877], [2.824, 1.502, 15.514], [6.515, 3.829, 18.318], [9.313, 4.211, 16.325], [10.205, 0.097, 19.267], [3.033, 10.273, 15.039], [1.6, 6.171, 13.994], [4.46, 7.982, 13.074], [8.628, 8.079, 14.373], [5.208, 0.369, 18.397], [4.472, 7.439, 16.873], [1.995, 0.553, 18.381], [9.816, 9.78, 16.795], [7.114, 9.865, 12.868], [3.178, 8.322, 14.497], [8.799, 5.807, 15.722], [2.386, 3.411, 16.269], [7.622, 1.292, 17.943], [6.113, 5.164, 15.709], [10.116, 6.52, 14.114], [5.574, 2.224, 17.988], [0.89, 8.252, 11.074]]}, "structure_after_r2SCAN": {"cell_angstrom": [10.5, 10.5, 29.0], "elements": "O O O O O O O O O Si O O Si Si O Si Si Si O O O O O O O Si O O O O O Si O O O O O O O O O O Si Si Si O Si O O O Si O O O Si Si O O Si Si Si O Si O Si Si O O Si O Si Si O Hf O O O O O O O Hf Hf O O O Hf Hf O Hf O O O Hf Hf O Hf O O O Hf O O O O O O Hf O O O O Hf O O Hf O Hf Hf O O O O Hf O Hf O O O O O Hf O Hf Hf O Hf Hf O Hf O Hf O O W O Mg O O W O W O Mg O O O O O O O O Mg O O Mg W O", "tags": "100100010010101110101101110110001101111000110010000000101110111110110000222121121221112121122211111112121211212221111122122112111222221221222122111111111111111111111111", "positions_angstrom": [[5.388, 3.678, 10.594], [7.977, 2.748, 6.781], [0.426, 9.484, 7.363], [1.945, 10.348, 13.596], [2.584, 2.646, 5.653], [4.185, 0.449, 6.114], [9.515, 9.741, 5.176], [2.122, 2.527, 10.088], [2.039, 4.202, 7.679], [7.746, 1.691, 7.976], [10.475, 10.476, 11.811], [6.371, 1.012, 7.519], [3.136, 1.883, 9.01], [0.568, 9.525, 5.736], [4.27, 2.967, 8.466], [5.08, 4.278, 9.081], [1.368, 3.215, 11.371], [9.56, 9.828, 8.151], [4.642, 10.444, 13.084], [1.297, 8.131, 5.239], [8.591, 5.745, 10.176], [3.956, 0.619, 9.618], [8.597, 4.931, 5.539], [9.004, 8.209, 11.752], [7.481, 2.24, 9.481], [3.05, 5.576, 12.713], [0.085, 3.268, 6.151], [9.369, 5.477, 12.754], [3.296, 6.898, 11.667], [8.351, 9.051, 7.395], [9.152, 0.88, 7.98], [5.559, 10.349, 6.772], [0.735, 7.46, 15.702], [10.43, 3.851, 10.917], [2.138, 6.81, 7.415], [1.145, 2.156, 12.558], [9.699, 9.346, 9.631], [6.374, 1.839, 16.039], [2.412, 4.339, 11.901], [9.245, 4.48, 8.123], [2.243, 1.184, 7.805], [7.773, 6.522, 7.49], [9.12, 4.728, 11.391], [2.334, 7.498, 10.506], [9.147, 3.828, 6.615], [1.614, 5.299, 5.356], [6.749, 2.766, 10.836], [8.038, 7.598, 5.153], [1.598, 0.23, 5.403], [6.657, 4.666, 8.75], [1.607, 3.85, 6.161], [4.051, 5.562, 8.673], [10.165, 6.702, 6.519], [6.602, 9.758, 5.632], [5.925, 10.448, 12.108], [1.216, 6.734, 6.08], [10.016, 0.794, 14.214], [7.776, 3.738, 11.666], [4.497, 9.596, 9.487], [2.69, 1.112, 6.236], [7.933, 8.248, 12.962], [1.766, 6.147, 9.767], [10.189, 9.071, 11.121], [3.285, 8.517, 9.671], [0.665, 0.695, 13.099], [8.066, 5.465, 8.671], [6.342, 1.455, 11.692], [5.515, 9.484, 10.792], [8.619, 6.443, 6.117], [5.19, 9.317, 8.004], [2.451, 5.576, 8.427], [8.099, 9.102, 5.783], [6.486, 3.82, 21.796], [5.017, 7.32, 23.184], [3.721, 2.073, 23.559], [4.93, 2.128, 19.427], [6.163, 9.07, 23.609], [7.666, 7.481, 17.613], [4.986, 8.752, 18.994], [9.016, 3.821, 21.606], [3.551, 5.264, 15.948], [7.603, 5.57, 22.087], [2.352, 2.073, 22.084], [2.468, 2.05, 20.04], [2.577, 5.486, 20.004], [10.835, 1.797, 16.966], [2.353, 9.072, 22.081], [4.114, 0.146, 19.464], [0.914, 2.07, 23.61], [2.765, 7.151, 15.582], [6.749, 7.156, 12.86], [3.722, 9.074, 23.556], [3.72, 5.576, 23.558], [5.016, 0.32, 23.186], [8.703, 3.738, 19.449], [8.036, 5.567, 19.952], [3.723, 3.845, 19.342], [7.824, 9.586, 16.102], [9.936, 4.382, 17.971], [2.551, 9.363, 16.084], [6.083, 8.959, 17.121], [3.766, 7.322, 21.599], [2.59, 9.046, 19.883], [6.161, 5.569, 23.609], [1.033, 3.968, 15.472], [8.971, 5.573, 23.563], [7.743, 2.043, 20.058], [5.382, 5.383, 16.725], [1.236, 3.822, 21.797], [8.003, 9.203, 19.884], [1.237, 7.322, 21.796], [0.915, 9.072, 23.609], [10.267, 7.321, 23.189], [2.231, 3.295, 17.954], [10.244, 7.778, 18.325], [3.647, 7.179, 19.386], [10.305, 2.31, 19.593], [9.084, 0.739, 15.938], [5.015, 3.819, 23.187], [9.017, 0.321, 21.604], [4.728, 3.359, 17.322], [8.973, 2.073, 23.564], [9.018, 7.32, 21.605], [9.276, 7.996, 16.243], [2.513, 7.378, 17.774], [7.604, 2.072, 22.089], [4.846, 5.546, 18.859], [8.855, 2.871, 15.564], [4.58, 5.475, 13.166], [3.766, 0.322, 21.6], [6.488, 0.322, 21.797], [10.269, 0.32, 23.188], [1.238, 0.321, 21.793], [2.352, 5.573, 22.083], [1.405, 9.092, 17.781], [6.163, 2.07, 23.614], [7.604, 9.071, 22.086], [8.982, 0.479, 19.51], [6.49, 7.32, 21.796], [10.266, 3.821, 23.19], [8.972, 9.074, 23.562], [8.662, 7.393, 19.355], [3.764, 3.822, 21.602], [0.914, 5.572, 23.611], [1.256, 1.781, 18.516], [5.077, 9.95, 15.699], [6.571, 5.274, 13.462], [3.326, 1.475, 15.223], [7.201, 3.694, 18.076], [9.93, 4.145, 16.164], [10.885, 0.01, 19.025], [3.552, 10.272, 14.72], [1.982, 6.114, 13.808], [4.849, 7.569, 12.81], [8.903, 7.981, 14.243], [5.817, 0.316, 18.16], [5.0, 7.377, 16.551], [2.632, 0.462, 18.071], [10.286, 9.742, 16.604], [7.177, 9.713, 12.85], [3.686, 8.246, 14.181], [9.346, 5.737, 15.618], [2.937, 3.352, 16.003], [8.252, 1.234, 17.809], [6.586, 5.047, 15.332], [10.49, 6.474, 13.976], [6.203, 2.152, 17.711], [1.055, 8.207, 11.144]]}, "run_times": ["melt and quench of 2 cells with the learned potential PET-MAD, 64 runs (168 atoms): 2,163 to 6,279 s each on 4 vCPUs (AMD EPYC, Intel Xeon).", "r²SCAN relaxation, 128 runs (168 atoms): 108 to 1,215 s each on 16 vCPUs (AMD EPYC, Intel Xeon).", "HSE06 single point, 4 runs (168 atoms): 489 to 774 s each on 16 vCPUs (AMD EPYC)."]}